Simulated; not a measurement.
{"formula": "NH4ZnBP2O8", "space_group": "P-1", "property": "band gap under pressure", "method": {"name": "r²SCAN, from cells of slightly less and more volume with the shape and atoms relaxed, at 0 K", "program": "dft", "known_error": "In our tests of r²SCAN on nine mostly stiff crystals without moments, the gap's dE/d ln V was on average 1.0 eV from the measured one and its dE/dP 7 meV per GPa, though a soft crystal's error per GPa can be many times that."}, "notes": ["The remaining notes are on the crystal's structure and ground state.", "The gap in r²SCAN is typically 20 to 30% too narrow, by our tests."], "structure": {"cell": {"a": 7.424, "b": 7.671, "c": 7.788, "alpha": 61.31, "beta": 77.01, "gamma": 64.89}, "sites": [["N", "2i", 0.2332, 0.3847, 0.2566], ["H", "2i", 0.1043, 0.5047, 0.2644], ["H", "2i", 0.2281, 0.3497, 0.1463], ["H", "2i", 0.2516, 0.248, 0.3861], ["H", "2i", 0.3506, 0.4342, 0.2301], ["Zn", "2i", 0.3076, 0.7479, 0.5458], ["B", "2i", 0.1962, 0.0826, 0.9992], ["P", "2i", 0.0382, 0.089, 0.7004], ["P", "2i", 0.4732, 0.2724, 0.8338], ["O", "2i", 0.0545, 0.084, 0.1661], ["O", "2i", 0.0818, 0.1748, 0.825], ["O", "2i", 0.1099, 0.7164, 0.4498], ["O", "2i", 0.2277, 0.9889, 0.6034], ["O", "2i", 0.2907, 0.2293, 0.9701], ["O", "2i", 0.3396, 0.8678, 0.0353], ["O", "2i", 0.4407, 0.5024, 0.7791], ["O", "2i", 0.4919, 0.2208, 0.6652]], "relaxed_in": "r²SCAN", "starting_structure": "a calculated one from the Materials Project"}, "values": {"gap_slope_with_pressure_meV_per_GPa": 86.9, "gap_slope_with_log_volume_eV": -3.84, "least_direct_gap_slope_with_log_volume_eV": -4.27, "hydrostatic_bulk_modulus_GPa": 44.3}, "ground_state": {"method": "r²SCAN", "program": "dft", "energy_above_hull_meV_per_atom": 0, "band_gap_eV": 5.66, "magnetic_order": "none"}, "notes_on_the_results": {"notes": ["With 2% less and more volume (steps of 0.02 in ln V), and the shape and atoms relaxed, the pressure changes by +0.92 and −0.85 GPa, which is a bulk modulus of 44.3 GPa. Each 1% of volume changes a by 0.34%, b by 0.15% and c by 0.40%, and the angles too.", "The r²SCAN gap changes by +75 meV when squeezed and by −78 meV when stretched, so dE/d ln V is −3.84 eV and dE/dP is 86.9 meV per GPa.", "The least direct gap changes by +84 meV when squeezed and by −86 meV when stretched, so its dE/d ln V is −4.27 eV and its dE/dP is 96.5 meV per GPa."]}, "run_times": {"this_property": ["r²SCAN relaxation in a fixed cell, 11 runs (34 atoms, 5×5×5 k-mesh): from 21 s (1 step) to 51 s (7 steps) on 16 vCPUs, summing to 7.1 min.", "r²SCAN single point with band energies, 3 runs (34 atoms, 3×3×3 k-mesh, bands at 37 k-points): 6 to 8 s each on 16 vCPUs (AMD EPYC), summing to 22 s.", "Together these used 2.0 vCPU-hours."]}}